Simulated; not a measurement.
{"formula": "ZnCr2O4", "space_group": "Fd-3m", "property": "relaxed structure and ground state", "method": {"name": "PBEsol", "program": "VASP 6.6.1", "in_general": "The crystal is relaxed with density functional theory in VASP, a plane-wave PAW code, using PBEsol, a GGA functional, with spin. DFT starts from a learned potential's guess (PET-MAD or PET-OMat) where that lies near the starting structure, and from the starting structure too where the guess goes far. A few collinear magnetic orders are tried wherever a moment survives, and the relaxation keeps the starting symmetry unless such an order lowers it. All this is at 0 K, for perfectly ordered crystals, without zero-point energy, spin–orbit coupling, a Hubbard U or long-range dispersion forces. VASP gives the energies, forces and stresses, and our own optimiser moves the atoms and the cell, with the stress corrected for the finite cutoff."}, "structure": {"origin_choice": 2, "cell": {"a": 8.268}, "sites": [["Zn", "8a", 0.125, 0.125, 0.125], ["Cr", "16d", 0.5, 0.5, 0.5], ["O", "32e", 0.2611, 0.2611, 0.2611]], "relaxed_in": "PBEsol", "starting_structure": "a measured one from the Crystallography Open Database", "before_relaxation": {"space_group": "Fd-3m", "origin_choice": 2, "cell": {"a": 8.329}, "sites": [["Zn", "8a", 0.125, 0.125, 0.125], ["Cr", "16d", 0.5, 0.5, 0.5], ["O", "32e", 0.2666, 0.2666, 0.2666]]}}, "values": {"volume_Å3_per_atom": 10.09, "density_g_per_cm3": 5.49, "formation_energy_eV_per_atom": -1.904, "band_gap_eV": 1.51, "least_direct_gap_eV": 1.51, "magnetic_order": "antiferromagnetic", "net_spin_moment_μB_per_formula_unit": 0.0, "largest_atomic_spin_moment_μB": 2.28}, "measured": ["Measured at 298 K: a = 8.329 Å (Levy, American Mineralogist, 2005; COD 9003703). The relaxed volume is 2.2% smaller. In the measured cell, the relaxed fractional coordinates put every atom within 0.08 Å of its measured place."], "notes_on_the_results": {"notes": ["Relaxed ZnCr₂O₄: space group Fd-3m, 14 atoms in the primitive cell, 10.09 Å³ per atom, 5.49 g/cm³", "Neighbours: Zn has 4 O at 1.95 Å [ZnO₄ tetrahedron]. Cr has 6 O at 1.98 Å [CrO₆ octahedron, angles 85 to 95°]. O has 1 Zn at 1.95 Å and 3 Cr at 1.98 Å. The shortest Cr–Cr distance is 2.92 Å, Zn–Cr 3.43 Å and Zn–Zn 3.58 Å.", "Formation energy: −1.904 eV per atom, from hcp Zn (space group P6_3/mmc), bcc Cr (space group Im-3m) and O₂ molecules.", "Magnetism: antiferromagnetic, with no net moment. Spins are opposed in 2/3 of the Cr–Cr pairs at 2.92 Å. The spins form (210) layers 0.9 Å apart, two up and two down. The moments within atomic spheres, whose radii are about 0.4 of each atom's shortest bond and so grow with it, are Cr ±2.28 μB.", "This is the lowest state found from six collinear starts. On the structure relaxed from parallel spins, rougher runs with fewer k-points give the states these energies in meV per Cr, by the share of Cr–Cr pairs that are opposed: this order (2/3 at 2.94 Å and 1/3 at 5.09 Å), −73; 2/3 at 2.94 Å and 2/3 at 5.09 Å, −68; half at 2.94 Å and half at 5.09 Å, −52; 1/3 at 2.94 Å and 2/3 at 5.09 Å, −39; parallel, 0. With each relaxed and with the full k-points, this state lies 86 meV per Cr below parallel spins. The list leaves out the state without moments, which lies at +1128.", "This order strains the crystal by up to 0.6% and shifts atoms by up to 0.02 Å, which is averaged out in the structure above.", "Band gap (PBEsol): 1.51 eV, direct. That is in the zone of the magnetic cell, which is twice as large as the crystal's primitive cell and folds its bands."]}, "run_times": {"this_calculation": ["VASP, PBEsol single point, 7 runs (14 atoms): from 22 s (4×4×4 k-mesh, light settings) to 73 s (5×5×5 k-mesh, spin-polarised) on 16 vCPUs, summing to 6.3 min.", "VASP, PBEsol single point, 4 runs (28 atoms, spin-polarised): from 1.8 min to 5.0 min (both of those: 32 k-points, light settings) on 32 vCPUs, summing to 13 min.", "The learned potential PET-OMat, finite-difference Hessian to precondition DFT's relaxation, 3 runs: from 9 s to 10 s (both of those: 28 atoms) on 4 vCPUs (AMD EPYC), summing to 29 s.", "VASP, PBEsol relaxation (14 atoms, 4×4×4 k-mesh, spin-polarised, 4 steps): 2.5 min on 16 vCPUs (AMD EPYC).", "VASP, PBEsol relaxation, 2 runs (28 atoms, 3×3×3 k-mesh, spin-polarised): 6.3 min (4 steps) and 8.5 min (5 steps) on 32 vCPUs (AMD EPYC).", "VASP, PBEsol single point with band energies (28 atoms, 72 k-points, bands at 106 k-points, spin-polarised): 23 min on 32 vCPUs (Intel Xeon).", "Together these used 29 vCPU-hours."]}}